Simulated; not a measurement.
{"formula": "SrIr4In8", "space_group": "I4/mmm", "property": "relaxed structure and formation energy", "method": {"name": "r²SCAN", "program": "our DFT code", "known_error": "On alloys and other crystals with few anions or none in our tests, it missed measured formation enthalpies by 0.05 eV per atom and volumes by 1.5% on average. Its competing phases and elements may have used any of our builds. Put on one zero, their energies agreed within 0.13 meV per atom in nine of ten, but about one magnetic run in fifty ended in another state."}, "notes": ["A learned potential took the relaxation's first steps, and DFT finished it. No distortion of lower symmetry was looked for, except any that an order of spins or orbitals brings, so the crystal may be unstable against one.", "The values with spin–orbit coupling rest on a further run, with no atom moved. All the others leave it out. In our tests on six compounds, our DFT code and VASP differed by 0.01 eV per atom on average in the coupling's effect on the formation energy.", "The hull is built from a list of measured and predicted phases of these elements, in the same method. Most of those were relaxed by a learned potential and then loosely by DFT, which in a few left the potential's cell as it was.", "In our tests the cohesive energies of 22 transition metals missed by 0.4 eV per atom on average, and a compound carries its elements' errors in proportion.", "The states at the Fermi level are averaged over about 0.1 eV.", "A label such as In1 counts that element's sites, in the structure's order.", "The formation energy is relative to fcc Sr (ferromagnetic in r²SCAN, unlike the real metal; the moments lower that metal by about 8 meV per Sr atom), fcc Ir and tetragonal In.", "Our list of phases has no other structure of this formula, so none was compared."], "structure": {"cell": {"a": 9.467, "c": 5.834}, "sites": [["Sr", "2a", 0, 0, 0], ["Ir", "8f", 0.25, 0.25, 0.25], ["In", "8i", 0.3371, 0, 0], ["In", "8j", 0.2764, 0.5, 0]], "relaxed_in": "r²SCAN", "before_relaxation": {"source": "a calculated one from the Alexandria database", "space_group": "I4/mmm", "cell": {"a": 9.576, "c": 5.85}, "sites": [["Sr", "2a", 0, 0, 0], ["Ir", "8f", 0.25, 0.25, 0.25], ["In", "8i", 0.3378, 0, 0], ["In", "8j", 0.2776, 0.5, 0]]}}, "values": {"formation_energy_eV_per_atom": -0.273, "energy_above_hull_meV_per_atom": 84, "cohesive_energy_eV_per_atom": 4.08, "band_gap_eV": 0.0, "states_at_fermi_level_per_eV_per_atom": 0.52, "unenhanced_sommerfeld_coefficient_mJ_per_K2_per_mol_of_atoms": 1.23, "density_g_per_cm3": 11.27, "volume_Å3_per_atom": 20.11, "magnetic_order": "none", "formation_energy_with_spin_orbit_eV_per_atom": -0.26, "band_gap_with_spin_orbit_eV": 0.0, "states_at_fermi_level_with_spin_orbit_per_eV_per_atom": 0.57, "dimensions_of_bonding": 3, "is_polar": false, "nearest_neighbours_Å": {"Ir–In": 2.79, "Sr–In": 3.19}, "neighbours": {"Sr": "12 In (4 at 3.19 and 8 at 3.60 Å) and 8 Ir at 3.65 Å", "Ir": "8 In (4 at 2.79 and 4 at 2.90 Å), 2 Ir at 2.92 Å and 2 Sr at 3.65 Å [icosahedron]", "In1": "4 Ir at 2.90 Å, 9 In (5 at 3.04 to 3.11 and 4 at 3.64 Å) and 1 Sr at 3.19 Å", "In2": "4 Ir at 2.79 Å, 6 In (2 at 2.99, 2 at 3.04 and 2 at 3.11 Å) and 2 Sr at 3.60 Å [distorted icosahedron]"}, "lowest_mixture_of_other_formulas": [{"formula": "IrIn2", "space_group": "Fm-3m", "share_of_atoms": 0.692, "formation_energy_eV_per_atom": -0.282, "structure_is_from": "Alexandria"}, {"formula": "SrIrIn2", "space_group": "Cmcm", "share_of_atoms": 0.308, "formation_energy_eV_per_atom": -0.525, "structure_is_from": "the Materials Project"}], "energy_above_that_mixture_meV_per_atom": 84}, "notes_on_the_results": {"notes": ["No lower state came from starting with parallel or opposed spins."]}, "run_times": {"relaxation_and_ground_state": ["The learned potential PET-MAD, first guess at the structure, which DFT may not use (13 atoms): 9 s on 4 vCPUs (AMD EPYC).", "Our DFT code, r²SCAN single point, 7 runs (13 atoms): from 12 s (6×6×6 k-mesh, light settings) to 32 s (360 k-points) on 4 vCPUs (Intel Xeon), summing to 2.8 min.", "Our DFT code, r²SCAN single point, 5 runs (spin-polarised, light settings): from 9 s to 41 s (both of those: 26 atoms, 80 k-points) on 16 vCPUs, summing to 2.1 min.", "Our DFT code, r²SCAN relaxation (13 atoms, 160 k-points, 4 steps): 12 s on 16 vCPUs (Intel Xeon).", "Our DFT code, r²SCAN single point with band energies (13 atoms, 180 k-points, bands at 94 k-points): 9 s on 16 vCPUs (AMD EPYC).", "Our DFT code, r²SCAN single point with density of states (13 atoms, 81 k-points, 648-point k-mesh for the density of states): 9 s on 16 vCPUs (AMD EPYC).", "Our DFT code, r²SCAN+SOC single point with density of states (13 atoms, 81 k-points, 648-point k-mesh for the density of states): 34 s on 16 vCPUs (AMD EPYC).", "Together these used 62 vCPU-minutes."]}}